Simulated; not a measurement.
{"material": "Cr on AlN(10-10)", "family": "contacts to nitride semiconductors", "design": {"semiconductor": "AlN", "face": "(10-10)", "contact": "Cr"}, "name": "Cr on AlN(10-10)", "semiconductor": "AlN", "semiconductor_face": "(10-10)", "contact": "Cr", "contact_structure": "bcc", "contact_space_group": "Im-3m", "spin": "none, so any magnetic order is left out", "terminating_element": null, "segregated_element": null, "method": "Periodic cells of alternating semiconductor and contact, each with two interfaces and its own orientation of the contact, which takes the strain. The learned potential PET-MAD chose each cell's endings and arrangement. Our DFT code then relaxed all but the semiconductor's middle in r²SCAN (PAW, 480 eV). A barrier joins r²SCAN's Fermi level to the bulk's HSE06 band edges through the electrostatic potential in that middle, with spin–orbit coupling in the valence edge. It and the interface energy are means of the cell's two interfaces. The interface energy is against the bulk semiconductor and the strained contact, whose strain energy is the learned potential's, at the chemical potentials given, which are in the middle of any range that is left free, and against the pure element for any added atoms. That with no reservoir has each cell at the potentials that favour it least, of those that the two crystals allow. A relaxation has settled once its forces are under 0.12 eV/Å and the next step promises under 0.03 eV, or once they are under 0.35 eV/Å and two steps have gained under 0.03 eV.", "check_against_measurements": {"summary": "This method failed its comparison with measurements on such contacts. Against published electron barriers of 13 contacts on GaN and AlN, it was 1.16 eV off (root mean square), though studies of n-type and p-type layers differ by more than that among themselves. Within one study, the difference between two contacts was 1.00 eV off, which is worse than the 0.42 eV of predicting none. AlGaN₂, BN, most compounds and interface energies are unchecked. That comparison came before the search was made to favour stoichiometric faces, and a rerun of most of its cases was still worse than predicting none. The calculated gaps of GaN and AlN are 3.15 and 5.61 eV, against a measured 3.43 (Liu et al., MRS Proceedings) and 6.02 (Physical Review B 82, 075208, 2010). So these values are this method's, and aren't known to be a real contact's.", "properties": {}}, "notes": ["with one cell, the barrier is that of the arrangement found, and another search could give a different one", "every interface is clean and at 0 K; the search lets the outer 3 to 4 Å of each crystal mix, which for a reactive metal can take up most or all of the contact, as that may be only 11 Å thick", "the search is short and can miss the lowest arrangement, and the barriers have no image lowering or band bending", "the k-mesh is shifted to leave out the zone's centre, so states at a band's very edge aren't sampled; a negative barrier means that the Fermi level lies in the band, and its size is rough", "VASP supplied the band edges' small steps from the k-mesh to the true extrema, and the spin–orbit shift", "in choosing the cells, any more or less N than a stoichiometric face has was priced at whichever end of the semiconductor's range of chemical potentials favours it least"], "electron_barrier_eV": 2.43, "hole_barrier_eV": 3.18, "hse06_band_gap_eV": 5.61, "interface_energy_J_per_m2": 3.5, "interface_energy_with_no_reservoir_J_per_m2": 3.5, "values_are": "means over the cells", "cells_without_a_result": 0, "barrier_standard_error_eV": 0.27, "barrier_standard_error_is": "from the 0.27 eV by which such a contact's cells usually scatter", "chemical_potentials_against_the_elements_eV": {"Al": -1.63, "N": -1.63, "Cr": 0.0}, "cells": [{"contact_face": "(110)", "contact_strains_percent": [1.6, -2.3], "area_angstrom2": 61.8, "formula": "Al72Cr77N72", "electron_barrier_eV": 2.43, "hole_barrier_eV": 3.18, "interface_energy_J_per_m2": 3.5, "k_mesh": [4, 4, 1], "largest_force_eV_per_angstrom": 0.089, "relaxation_settled": true, "thickest_mixed_layer_angstrom": 0.0, "contact_atoms": 77, "contact_atoms_over_3.6_angstrom_from_the_semiconductors": 55, "structure_from_the_learned_potential": {"lattice_angstrom": [[6.212, 0.0, 0.0], [0.0, 9.947, 0.0], [-2.968, -4.293, 38.646]], "species": ["Cr", "Cr", "Cr", "Cr", "Cr", "Cr", "Cr", "Cr", "Cr", "Cr", "Cr", "Cr", "Cr", "Cr", "Cr", "Cr", "Cr", "Cr", "Cr", "Cr", "Cr", "Cr", "N", "N", "N", "Al", "Al", "Al", "Al", "N", "Al", "Al", "Al", "Al", "N", "N", "N", "N", "N", "N", "N", "N", "Al", "Al", "Al", "Al", "Al", "Al", "N", "N", "N", "N", "Al", "Al", "Al", "N", "Al", "N", "Al", "N", "Al", "N", "Al", "N", "Al", "N", "Al", "N", "Al", "N", "Al", "N", "Al", "N", "Al", "N", "Al", "N", "Al", "N", "Al", "N", "Al", "N", "Al", "N", "Al", "N", "Al", "N", "Al", "N", "Al", "N", "Al", "N", "Al", "N", "Al", "N", "Al", "N", "Al", "N", "Al", "N", "Al", "N", "Al", "N", "Al", "N", "Al", "N", "Al", "N", "Al", "N", "Al", "N", "Al", "N", "Al", "N", "Al", "N", "Al", "N", "Al", "N", "Al", "N", "Al", "N", "Al", "Al", "N", "N", "N", "Al", "N", "Al", "Al", "Al", "Al", "Al", "N", "N", "N", "N", "N", "N", "N", "N", "Al", "Al", "Al", "Al", "N", "Al", "Al", "Al", "Al", "N", "N", "N", "Cr", "Cr", "Cr", "Cr", "Cr", "Cr", "Cr", "Cr", "Cr", "Cr", "Cr", "Cr", "Cr", "Cr", "Cr", "Cr", "Cr", "Cr", "Cr", "Cr", "Cr", "Cr", "Cr", "Cr", "Cr", "Cr", "Cr", "Cr", "Cr", "Cr", "Cr", "Cr", "Cr", "Cr", "Cr", "Cr", "Cr", "Cr", "Cr", "Cr", "Cr", "Cr", "Cr", "Cr", "Cr", "Cr", "Cr", "Cr", "Cr", "Cr", "Cr", "Cr", "Cr", "Cr", "Cr"], "cartesian_positions_angstrom": [[0.532, 5.724, -15.36], [5.709, 0.254, -15.356], [2.782, 6.63, -15.309], [0.052, 2.978, -15.312], [3.471, 9.322, -15.292], [1.728, 1.172, -15.28], [4.553, 4.806, -15.284], [2.334, 3.866, -15.278], [4.006, 2.105, -15.244], [1.18, 8.416, -15.238], [5.068, 7.516, -15.241], [2.462, 5.347, -13.57], [3.812, 0.704, -13.479], [1.502, 9.897, -13.454], [0.34, 4.288, -13.441], [4.735, 6.059, -13.4], [6.021, 1.655, -13.291], [5.417, 8.804, -13.288], [0.764, 7.09, -13.207], [2.069, 2.631, -13.115], [4.321, 3.381, -13.105], [3.107, 7.964, -12.989], [-0.001, 3.112, -11.565], [3.106, 3.112, -11.308], [6.209, 8.067, -11.296], [0.032, 5.12, -11.207], [3.132, 5.025, -11.177], [6.193, 9.976, -11.164], [3.07, 9.953, -11.134], [3.099, 8.073, -11.108], [4.648, 2.478, -10.411], [1.554, 2.493, -10.384], [4.681, 7.473, -10.327], [1.531, 7.475, -10.312], [4.689, 5.584, -10.279], [4.642, 0.611, -10.262], [1.524, 0.615, -10.254], [1.568, 5.578, -10.256], [4.671, 3.083, -8.615], [1.542, 3.083, -8.597], [4.668, 8.055, -8.534], [1.538, 8.057, -8.526], [4.67, 4.978, -8.488], [1.557, 4.976, -8.476], [4.653, 9.95, -8.468], [1.541, 9.95, -8.463], [3.109, 2.497, -7.656], [6.208, 2.495, -7.645], [3.114, 5.565, -7.618], [3.1, 0.603, -7.614], [0.003, 5.566, -7.61], [6.203, 0.604, -7.606], [3.106, 7.467, -7.624], [6.209, 7.465, -7.607], [3.106, 0.014, -5.812], [3.106, 8.061, -5.841], [3.108, 4.985, -5.814], [3.107, 3.086, -5.862], [6.211, 0.014, -5.808], [6.211, 8.063, -5.831], [6.212, 4.983, -5.81], [6.211, 3.086, -5.854], [1.553, 7.475, -4.931], [1.553, 5.576, -4.931], [1.553, 2.501, -4.931], [1.553, 0.602, -4.931], [4.659, 7.475, -4.931], [4.659, 5.576, -4.931], [4.659, 2.501, -4.931], [4.659, 0.602, -4.931], [4.659, 0.014, -3.138], [4.659, 8.062, -3.138], [4.659, 4.988, -3.138], [4.659, 3.089, -3.138], [1.553, 0.014, -3.138], [1.553, 8.062, -3.138], [1.553, 4.988, -3.138], [1.553, 3.089, -3.138], [3.106, 7.475, -2.242], [3.106, 5.576, -2.242], [3.106, 2.501, -2.242], [3.106, 0.602, -2.242], [6.212, 7.475, -2.242], [6.212, 5.576, -2.242], [6.212, 2.501, -2.242], [6.212, 0.602, -2.242], [6.212, 0.014, -0.448], [6.212, 8.062, -0.448], [6.212, 4.988, -0.448], [6.212, 3.089, -0.448], [3.106, 0.014, -0.448], [3.106, 8.062, -0.448], [3.106, 4.988, -0.448], [3.106, 3.089, -0.448], [4.659, 7.475, 0.448], [4.659, 5.576, 0.448], [4.659, 2.501, 0.448], [4.659, 0.602, 0.448], [1.553, 7.475, 0.448], [1.553, 5.576, 0.448], [1.553, 2.501, 0.448], [1.553, 0.602, 0.448], [1.553, 0.014, 2.242], [1.553, 8.062, 2.242], [1.553, 4.988, 2.242], [1.553, 3.089, 2.242], [4.659, 0.014, 2.242], [4.659, 8.062, 2.242], [4.659, 4.988, 2.242], [4.659, 3.089, 2.242], [6.212, 7.475, 3.138], [6.212, 5.576, 3.138], [6.212, 2.501, 3.138], [6.212, 0.602, 3.138], [3.106, 7.475, 3.138], [3.106, 5.576, 3.138], [3.106, 2.501, 3.138], [3.106, 0.602, 3.138], [3.106, 0.014, 4.931], [3.106, 8.062, 4.931], [3.106, 4.988, 4.931], [3.106, 3.089, 4.931], [6.212, 0.014, 4.931], [6.212, 8.062, 4.931], [6.212, 4.988, 4.931], [6.212, 3.089, 4.931], [1.552, 7.475, 5.808], [1.552, 5.577, 5.831], [1.553, 2.497, 5.81], [1.552, 0.6, 5.854], [4.658, 7.475, 5.812], [4.659, 5.576, 5.842], [4.661, 2.499, 5.814], [4.66, 0.6, 5.861], [1.551, 4.98, 7.607], [4.661, 4.983, 7.625], [1.547, 8.067, 7.606], [1.558, 3.081, 7.609], [4.655, 8.066, 7.613], [1.551, 9.958, 7.644], [4.669, 3.081, 7.618], [4.664, 9.959, 7.655], [3.096, 7.466, 8.463], [6.209, 7.466, 8.467], [3.111, 2.493, 8.475], [0.013, 2.495, 8.487], [3.092, 5.573, 8.526], [0.011, 5.572, 8.534], [3.097, 0.599, 8.596], [0.014, 0.6, 8.615], [3.081, 8.079, 10.255], [3.125, 3.094, 10.256], [6.199, 8.076, 10.26], [0.034, 3.101, 10.279], [3.086, 4.993, 10.314], [0.024, 4.99, 10.328], [3.113, 9.957, 10.382], [6.205, 9.943, 10.411], [4.654, 5.591, 11.108], [4.629, 7.472, 11.134], [1.536, 7.495, 11.163], [4.689, 2.541, 11.176], [1.588, 2.636, 11.205], [1.552, 5.584, 11.3], [4.662, 0.628, 11.309], [1.558, 0.626, 11.572], [4.66, 5.484, 12.99], [3.605, 0.156, 13.114], [5.864, 0.897, 13.108], [2.312, 4.615, 13.21], [0.754, 6.322, 13.292], [1.35, 9.122, 13.295], [0.074, 3.575, 13.406], [1.884, 1.811, 13.445], [3.055, 7.414, 13.462], [5.356, 8.166, 13.487], [4.012, 2.867, 13.57], [0.406, 5.034, 15.247], [2.729, 5.932, 15.249], [5.55, 9.571, 15.25], [3.878, 1.384, 15.28], [6.098, 2.324, 15.29], [3.276, 8.638, 15.287], [5.021, 6.838, 15.302], [4.33, 4.147, 15.313], [1.594, 0.495, 15.317], [1.046, 7.718, 15.365], [2.08, 3.241, 15.368], [5.816, 0.956, 17.322], [1.856, 1.861, 17.314], [0.141, 3.682, 17.328], [4.114, 2.766, 17.319], [2.402, 4.58, 17.314], [0.744, 6.384, 17.311], [4.682, 5.483, 17.32], [3.013, 7.282, 17.319], [1.307, 9.097, 17.319], [5.258, 8.198, 17.32], [3.573, 0.055, 17.321], [6.085, 2.317, 19.325], [2.135, 3.222, 19.323], [0.451, 5.028, 19.333], [4.39, 4.125, 19.325], [2.713, 5.931, 19.33], [1.028, 7.74, 19.325], [4.979, 6.834, 19.327], [3.283, 8.643, 19.324], [1.582, 0.505, 19.331], [5.538, 9.548, 19.329], [3.832, 1.41, 19.326], [0.16, 3.675, 21.334], [2.435, 4.576, 21.345], [0.74, 6.389, 21.334], [4.704, 5.474, 21.335], [3.005, 7.288, 21.334], [1.305, 9.093, 21.331], [5.272, 8.193, 21.33], [3.558, 0.051, 21.338], [1.837, 1.873, 21.325], [5.812, 0.957, 21.332], [4.094, 2.772, 21.339]]}, "structure_relaxed_in_r2scan": {"lattice_angstrom": [[6.212, 0.0, 0.0], [0.0, 9.947, 0.0], [-2.972, -4.297, 38.692]], "species": ["Cr", "Cr", "Cr", "Cr", "Cr", "Cr", "Cr", "Cr", "Cr", "Cr", "Cr", "Cr", "Cr", "Cr", "Cr", "Cr", "Cr", "Cr", "Cr", "Cr", "Cr", "Cr", "N", "N", "N", "Al", "Al", "Al", "Al", "N", "Al", "Al", "Al", "Al", "N", "N", "N", "N", "N", "N", "N", "N", "Al", "Al", "Al", "Al", "Al", "Al", "N", "N", "N", "N", "Al", "Al", "Al", "N", "Al", "N", "Al", "N", "Al", "N", "Al", "N", "Al", "N", "Al", "N", "Al", "N", "Al", "N", "Al", "N", "Al", "N", "Al", "N", "Al", "N", "Al", "N", "Al", "N", "Al", "N", "Al", "N", "Al", "N", "Al", "N", "Al", "N", "Al", "N", "Al", "N", "Al", "N", "Al", "N", "Al", "N", "Al", "N", "Al", "N", "Al", "N", "Al", "N", "Al", "N", "Al", "N", "Al", "N", "Al", "N", "Al", "N", "Al", "N", "Al", "N", "Al", "N", "Al", "N", "Al", "N", "Al", "N", "Al", "Al", "N", "N", "N", "Al", "N", "Al", "Al", "Al", "Al", "Al", "N", "N", "N", "N", "N", "N", "N", "N", "Al", "Al", "Al", "Al", "N", "Al", "Al", "Al", "Al", "N", "N", "N", "Cr", "Cr", "Cr", "Cr", "Cr", "Cr", "Cr", "Cr", "Cr", "Cr", "Cr", "Cr", "Cr", "Cr", "Cr", "Cr", "Cr", "Cr", "Cr", "Cr", "Cr", "Cr", "Cr", "Cr", "Cr", "Cr", "Cr", "Cr", "Cr", "Cr", "Cr", "Cr", "Cr", "Cr", "Cr", "Cr", "Cr", "Cr", "Cr", "Cr", "Cr", "Cr", "Cr", "Cr", "Cr", "Cr", "Cr", "Cr", "Cr", "Cr", "Cr", "Cr", "Cr", "Cr", "Cr"], "cartesian_positions_angstrom": [[0.569, 5.695, -15.384], [5.725, 0.231, -15.373], [2.82, 6.604, -15.356], [0.06, 2.952, -15.315], [3.474, 9.294, -15.352], [1.736, 1.144, -15.323], [4.57, 4.789, -15.323], [2.314, 3.841, -15.345], [4.036, 2.085, -15.323], [1.21, 8.383, -15.285], [5.082, 7.495, -15.289], [2.496, 5.314, -13.583], [3.832, 0.698, -13.514], [1.531, 9.85, -13.499], [0.346, 4.214, -13.433], [4.774, 6.089, -13.439], [6.023, 1.698, -13.297], [5.409, 8.809, -13.352], [0.818, 7.055, -13.285], [2.185, 2.555, -13.203], [4.221, 3.405, -13.192], [3.134, 7.942, -13.02], [-0.006, 3.099, -11.485], [3.107, 3.114, -11.299], [6.211, 8.064, -11.301], [0.031, 5.098, -11.213], [3.13, 5.037, -11.195], [6.195, 9.99, -11.197], [3.076, 9.974, -11.165], [3.101, 8.08, -11.119], [4.66, 2.492, -10.416], [1.543, 2.508, -10.4], [4.686, 7.481, -10.339], [1.527, 7.485, -10.325], [4.688, 5.596, -10.274], [4.647, 0.62, -10.265], [1.524, 0.622, -10.254], [1.566, 5.593, -10.251], [4.668, 3.092, -8.589], [1.544, 3.091, -8.579], [4.668, 8.067, -8.525], [1.54, 8.067, -8.518], [4.669, 4.987, -8.506], [1.557, 4.987, -8.493], [4.653, 9.962, -8.493], [1.541, 9.962, -8.486], [3.108, 2.502, -7.664], [6.209, 2.501, -7.651], [3.115, 5.572, -7.611], [3.1, 0.607, -7.608], [0.003, 5.573, -7.602], [6.202, 0.608, -7.602], [3.106, 7.474, -7.636], [6.21, 7.472, -7.617], [3.105, 0.015, -5.824], [3.106, 8.062, -5.834], [3.108, 4.985, -5.826], [3.106, 3.086, -5.851], [6.21, 0.015, -5.821], [6.211, 8.064, -5.824], [6.212, 4.984, -5.821], [6.212, 3.087, -5.843], [1.553, 7.475, -4.931], [1.553, 5.576, -4.931], [1.553, 2.501, -4.931], [1.553, 0.602, -4.931], [4.659, 7.475, -4.931], [4.659, 5.576, -4.931], [4.659, 2.501, -4.931], [4.659, 0.602, -4.931], [4.659, 0.014, -3.138], [4.659, 8.062, -3.138], [4.659, 4.988, -3.138], [4.659, 3.089, -3.138], [1.553, 0.014, -3.138], [1.553, 8.062, -3.138], [1.553, 4.988, -3.138], [1.553, 3.089, -3.138], [3.106, 7.475, -2.242], [3.106, 5.576, -2.242], [3.106, 2.501, -2.242], [3.106, 0.602, -2.242], [6.212, 7.475, -2.242], [6.212, 5.576, -2.242], [6.212, 2.501, -2.242], [6.212, 0.602, -2.242], [6.212, 0.014, -0.448], [6.212, 8.062, -0.448], [6.212, 4.988, -0.448], [6.212, 3.089, -0.448], [3.106, 0.014, -0.448], [3.106, 8.062, -0.448], [3.106, 4.988, -0.448], [3.106, 3.089, -0.448], [4.659, 7.475, 0.448], [4.659, 5.576, 0.448], [4.659, 2.501, 0.448], [4.659, 0.602, 0.448], [1.553, 7.475, 0.448], [1.553, 5.576, 0.448], [1.553, 2.501, 0.448], [1.553, 0.602, 0.448], [1.553, 0.014, 2.242], [1.553, 8.062, 2.242], [1.553, 4.988, 2.242], [1.553, 3.089, 2.242], [4.659, 0.014, 2.242], [4.659, 8.062, 2.242], [4.659, 4.988, 2.242], [4.659, 3.089, 2.242], [6.212, 7.475, 3.138], [6.212, 5.576, 3.138], [6.212, 2.501, 3.138], [6.212, 0.602, 3.138], [3.106, 7.475, 3.138], [3.106, 5.576, 3.138], [3.106, 2.501, 3.138], [3.106, 0.602, 3.138], [3.106, 0.014, 4.931], [3.106, 8.062, 4.931], [3.106, 4.988, 4.931], [3.106, 3.089, 4.931], [6.212, 0.014, 4.931], [6.212, 8.062, 4.931], [6.212, 4.988, 4.931], [6.212, 3.089, 4.931], [1.552, 7.475, 5.82], [1.552, 5.576, 5.825], [1.553, 2.497, 5.821], [1.552, 0.6, 5.844], [4.658, 7.475, 5.824], [4.659, 5.574, 5.835], [4.66, 2.498, 5.826], [4.659, 0.599, 5.851], [1.55, 4.986, 7.618], [4.659, 4.987, 7.637], [1.543, 8.069, 7.601], [1.556, 3.086, 7.602], [4.653, 8.067, 7.608], [1.55, 9.962, 7.652], [4.668, 3.085, 7.611], [4.66, 9.962, 7.664], [3.094, 7.476, 8.487], [6.206, 7.476, 8.493], [3.11, 2.502, 8.494], [0.01, 2.501, 8.506], [3.092, 5.581, 8.52], [0.009, 5.581, 8.526], [3.097, 0.606, 8.578], [0.008, 0.606, 8.59], [3.076, 8.084, 10.253], [3.119, 3.108, 10.252], [6.198, 8.081, 10.264], [0.029, 3.11, 10.275], [3.078, 5.001, 10.328], [0.026, 4.995, 10.34], [3.096, 9.97, 10.398], [6.213, 9.953, 10.417], [4.653, 5.597, 11.12], [4.627, 7.49, 11.166], [1.534, 7.506, 11.197], [4.683, 2.55, 11.197], [1.584, 2.613, 11.214], [1.55, 5.58, 11.303], [4.66, 0.627, 11.3], [1.548, 0.613, 11.486], [4.68, 5.452, 13.018], [3.727, 0.063, 13.198], [5.768, 0.911, 13.197], [2.376, 4.57, 13.296], [0.752, 6.325, 13.349], [1.36, 9.158, 13.3], [0.102, 3.595, 13.439], [1.889, 1.726, 13.43], [3.076, 7.361, 13.502], [5.381, 8.151, 13.516], [4.038, 2.827, 13.583], [0.418, 5.006, 15.289], [2.758, 5.894, 15.288], [5.576, 9.548, 15.322], [3.855, 1.356, 15.345], [6.116, 2.301, 15.318], [3.286, 8.603, 15.327], [5.024, 6.808, 15.349], [4.366, 4.116, 15.361], [1.606, 0.461, 15.316], [1.061, 7.688, 15.376], [2.114, 3.207, 15.384], [5.837, 0.927, 17.34], [1.863, 1.839, 17.348], [0.161, 3.653, 17.346], [4.132, 2.747, 17.343], [2.412, 4.554, 17.33], [0.773, 6.354, 17.329], [4.702, 5.454, 17.35], [3.022, 7.257, 17.348], [1.323, 9.069, 17.348], [5.27, 8.163, 17.341], [3.576, 0.032, 17.343], [6.098, 2.29, 19.346], [2.153, 3.192, 19.333], [0.467, 5.0, 19.359], [4.408, 4.097, 19.338], [2.724, 5.904, 19.361], [1.036, 7.716, 19.341], [4.998, 6.806, 19.34], [3.297, 8.614, 19.339], [1.592, 0.48, 19.354], [5.548, 9.521, 19.348], [3.846, 1.379, 19.346], [0.179, 3.65, 21.343], [2.462, 4.545, 21.366], [0.749, 6.356, 21.356], [4.713, 5.446, 21.351], [3.02, 7.257, 21.341], [1.323, 9.068, 21.351], [5.273, 8.17, 21.35], [3.563, 0.027, 21.348], [1.854, 1.843, 21.341], [5.825, 0.936, 21.343], [4.104, 2.746, 21.362]]}}], "run_times": ["structure search with the learned potential PET-MAD, 6 runs (164 to 221 atoms): 948 to 1,334 s each on 16 vCPUs (AMD EPYC).", "r²SCAN relaxation in our DFT code (221 atoms): 401 s on 16 vCPUs (AMD EPYC).", "r²SCAN single point in our DFT code (221 atoms): 2,260 s on 16 vCPUs (AMD EPYC)."]}